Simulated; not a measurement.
{"material": "amorphous Ta₀.₈Ca₀.₂O₁.₆N₀.₄ on GaN", "family": "amorphous insulators on GaN and silicon carbide", "design": {"channel": "GaN", "host": "Ta", "guest": "Ca", "share": 0.2, "nitrogen": 0.2}, "what": "one periodic stack of amorphous Ta₀.₈Ca₀.₂O₁.₆N₀.₄ and GaN(0001), with two interfaces", "formula": "Ca7Ga120Ta28H18N136O62", "method": "Quenched from the melt with the learned potential PET-MAD, and partly relaxed in r²SCAN with the channel's inner planes held. The barriers use this stack's line-up, HSE06 edges for the channel, and dielectric-dependent PBE0 edges for the vibrating glass. The channel is two mirrored halves, whose backs are capped with hydrogen and face each other across a gap.", "check_against_measurements": {"summary": "Barriers for holes were compared with 18 photoemission values from three groups, mostly of simple oxides on GaN. A change of insulator within one group's values was 0.63 eV off, against 1.03 eV for predicting no change, but among the metal oxides alone it was hardly better than predicting no change. Barriers for electrons failed the same check (1.6 eV off, no better than no change), and oxynitrides, the interface's own dipole and the other properties are unchecked.", "properties": {"barrier for holes": {"bar": "missed, with an error in a change of 0.63 eV, where 0.5 was allowed and predicting no change gives 1.03", "least_change_taken_as_resolved": "0.65 eV"}}, "failed": {"barrier for electrons": "an error in a change of 1.63 eV, against a bar of 0.50 and 1.60 for predicting no change"}}, "known_limit": "Against 12 measured cases on GaN and SiC, ten of this method's conduction edges were within about 0.8 eV, as often high as low. MgO's was about 3 eV too low, and that of an oxide of Al and Ti 1.5 eV too high. So a change in the barrier for electrons between insulators was no better than predicting none.", "caveats": ["By our own rule, a cell is partly crystallised if its cations' strongest Bragg peak is over half a perfect crystal's. Glassy ones have 0.15 to 0.4 of it, and some lie between.", "The hybrid's gaps of these glasses can miss those of real films by about 2 eV either way. Silica's is 9.9 eV against a measured 8.9 (Afanas'ev and Stesmans, 2000), and MgO's barriers on GaN are 2.3 eV for holes and 0.1 for electrons, against a measured 1.2 and 2.8 (Supardan and colleagues, 2019)."], "against_photoemission": "This very pair wasn't compared. In the check's Ta₂O₅ on GaN, the insulator's conduction edge over the channel's valence edge is 0.78 eV above one group's measured value, and the barrier for holes is 0.44 eV above one group's measured value. Nitrogen moves the valence edge, and this design may miss by another amount.", "quench_ps": 13.8, "partly_crystallised": false, "strongest_bragg_peak_of_the_cations": 0.253, "barriers_ev": {"electrons": 0.864, "holes": 0.399}, "r2scan_gap_at_one_k_point_ev": 2.163, "largest_force_left_ev_angstrom": 0.095, "structure_from_learned_potential": {"lattice_angstrom": [[9.567, 5.524, 0.0], [-9.567, 5.524, 0.0], [0.0, 0.0, 46.922]], "sites_fractional": [["Ga", 0.9961, 0.5036, 0.6], ["Ga", 0.165, 0.8327, 0.598], ["Ga", 0.0034, 0.002, 0.5986], ["Ga", 0.1626, 0.3292, 0.5982], ["Ga", 0.3289, 0.6646, 0.5964], ["Ga", 0.3341, 0.1681, 0.5969], ["Ga", 0.4977, 0.4995, 0.5958], ["Ga", 0.6665, 0.8353, 0.5995], ["Ga", 0.4985, 0.0016, 0.5982], ["Ga", 0.6655, 0.3354, 0.5975], ["Ga", 0.8316, 0.6665, 0.5977], ["Ga", 0.8344, 0.1701, 0.5975], ["N", 0.1627, 0.6652, 0.5841], ["N", 0.3334, 0.0009, 0.5836], ["N", 0.1668, 0.1665, 0.5839], ["N", 0.3294, 0.4969, 0.5834], ["N", 0.4995, 0.8336, 0.5852], ["N", 0.4996, 0.3341, 0.5835], ["N", 0.6642, 0.6695, 0.5848], ["N", 0.8343, 0.0008, 0.5853], ["N", 0.6662, 0.1686, 0.5844], ["N", 0.8311, 0.5, 0.5838], ["N", 0.9986, 0.8343, 0.5846], ["N", 0.9996, 0.3374, 0.5854], ["Ga", 0.1654, 0.6661, 0.5427], ["Ga", 0.3334, 0.9999, 0.5425], ["Ga", 0.1667, 0.1666, 0.5425], ["Ga", 0.3324, 0.4991, 0.5423], ["Ga", 0.5003, 0.8336, 0.543], ["Ga", 0.5001, 0.3331, 0.5421], ["Ga", 0.6667, 0.6676, 0.5428], ["Ga", 0.8337, 0.9998, 0.5431], ["Ga", 0.6664, 0.167, 0.5427], ["Ga", 0.8335, 0.4999, 0.5427], ["Ga", 0.0002, 0.8337, 0.5429], ["Ga", 0.0003, 0.3347, 0.5432], ["N", 0.0, 0.5, 0.529], ["N", 0.1667, 0.8333, 0.529], ["N", 0.0, 0.0, 0.529], ["N", 0.1667, 0.3333, 0.529], ["N", 0.3333, 0.6667, 0.529], ["N", 0.3333, 0.1667, 0.529], ["N", 0.5, 0.5, 0.529], ["N", 0.6667, 0.8333, 0.529], ["N", 0.5, 0.0, 0.529], ["N", 0.6667, 0.3333, 0.529], ["N", 0.8333, 0.6667, 0.529], ["N", 0.8333, 0.1667, 0.529], ["Ga", 0.0, 0.5, 0.4873], ["Ga", 0.1667, 0.8333, 0.4873], ["Ga", 0.0, 0.0, 0.4873], ["Ga", 0.1667, 0.3333, 0.4873], ["Ga", 0.3333, 0.6667, 0.4873], ["Ga", 0.3333, 0.1667, 0.4873], ["Ga", 0.5, 0.5, 0.4873], ["Ga", 0.6667, 0.8333, 0.4873], ["Ga", 0.5, 0.0, 0.4873], ["Ga", 0.6667, 0.3333, 0.4873], ["Ga", 0.8333, 0.6667, 0.4873], ["Ga", 0.8333, 0.1667, 0.4873], ["N", 0.1667, 0.6667, 0.4736], ["N", 0.3333, 1.0, 0.4736], ["N", 0.1667, 0.1667, 0.4736], ["N", 0.3333, 0.5, 0.4736], ["N", 0.5, 0.8333, 0.4736], ["N", 0.5, 0.3333, 0.4736], ["N", 0.6667, 0.6667, 0.4736], ["N", 0.8333, 1.0, 0.4736], ["N", 0.6667, 0.1667, 0.4736], ["N", 0.8333, 0.5, 0.4736], ["N", 0.0, 0.8333, 0.4736], ["N", 1.0, 0.3333, 0.4736], ["Ga", 0.1667, 0.6667, 0.4319], ["Ga", 0.3333, 1.0, 0.4319], ["Ga", 0.1667, 0.1667, 0.4319], ["Ga", 0.3333, 0.5, 0.4319], ["Ga", 0.5, 0.8333, 0.4319], ["Ga", 0.5, 0.3333, 0.4319], ["Ga", 0.6667, 0.6667, 0.4319], ["Ga", 0.8333, 1.0, 0.4319], ["Ga", 0.6667, 0.1667, 0.4319], ["Ga", 0.8333, 0.5, 0.4319], ["Ga", 0.0, 0.8333, 0.4319], ["Ga", 1.0, 0.3333, 0.4319], ["N", 0.0, 0.5, 0.4183], ["N", 0.1667, 0.8333, 0.4183], ["N", 0.0, 0.0, 0.4183], ["N", 0.1667, 0.3333, 0.4183], ["N", 0.3333, 0.6667, 0.4183], ["N", 0.3333, 0.1667, 0.4183], ["N", 0.5, 0.5, 0.4183], ["N", 0.6667, 0.8333, 0.4183], ["N", 0.5, 0.0, 0.4183], ["N", 0.6667, 0.3333, 0.4183], ["N", 0.8333, 0.6667, 0.4183], ["N", 0.8333, 0.1667, 0.4183], ["Ga", 0.0, 0.5, 0.3766], ["Ga", 0.1667, 0.8333, 0.3766], ["Ga", 0.0, 0.0, 0.3766], ["Ga", 0.1667, 0.3333, 0.3766], ["Ga", 0.3333, 0.6667, 0.3766], ["Ga", 0.3333, 0.1667, 0.3766], ["Ga", 0.5, 0.5, 0.3766], ["Ga", 0.6667, 0.8333, 0.3766], ["Ga", 0.5, 0.0, 0.3766], ["Ga", 0.6667, 0.3333, 0.3766], ["Ga", 0.8333, 0.6667, 0.3766], ["Ga", 0.8333, 0.1667, 0.3766], ["N", 0.1667, 0.6667, 0.3629], ["N", 0.3333, 1.0, 0.3629], ["N", 0.1667, 0.1667, 0.3629], ["N", 0.3333, 0.5, 0.3629], ["N", 0.5, 0.8333, 0.3629], ["N", 0.5, 0.3333, 0.3629], ["N", 0.6667, 0.6667, 0.3629], ["N", 0.8333, 1.0, 0.3629], ["N", 0.6667, 0.1667, 0.3629], ["N", 0.8333, 0.5, 0.3629], ["N", 0.0, 0.8333, 0.3629], ["N", 1.0, 0.3333, 0.3629], ["H", 0.3333, 1.0, 0.3412], ["H", 0.1667, 0.1667, 0.3412], ["H", 0.3333, 0.5, 0.3412], ["H", 0.5, 0.8333, 0.3412], ["H", 0.6667, 0.6667, 0.3412], ["H", 0.6667, 0.1667, 0.3412], ["H", 0.8333, 0.5, 0.3412], ["H", 0.0, 0.8333, 0.3412], ["H", 1.0, 0.3333, 0.3412], ["Ga", 0.0059, 0.5034, 0.9989], ["Ga", 0.1689, 0.8344, 0.999], ["Ga", 0.0052, 0.0023, 0.9999], ["Ga", 0.1653, 0.3318, 0.9988], ["Ga", 0.3351, 0.6712, 0.0002], ["Ga", 0.3332, 0.1694, 0.9999], ["Ga", 0.5031, 0.5023, 0.0065], ["Ga", 0.6695, 0.8358, 0.0026], ["Ga", 0.5059, 0.0002, 0.9998], ["Ga", 0.6679, 0.3302, 0.9994], ["Ga", 0.8405, 0.6714, 0.9988], ["Ga", 0.8372, 0.1702, 0.0002], ["N", 0.1692, 0.6693, 0.014], ["N", 0.3375, 0.0027, 0.012], ["N", 0.169, 0.17, 0.0148], ["N", 0.3344, 0.5016, 0.0125], ["N", 0.5006, 0.8333, 0.015], ["N", 0.5036, 0.335, 0.0136], ["N", 0.6722, 0.667, 0.0142], ["N", 0.8377, 0.003, 0.0134], ["N", 0.6693, 0.1672, 0.0144], ["N", 0.8347, 0.5001, 0.0116], ["N", 0.0041, 0.8349, 0.0143], ["N", 0.0029, 0.3369, 0.014], ["Ga", 0.1664, 0.6671, 0.0552], ["Ga", 0.3336, 0.9998, 0.0545], ["Ga", 0.1666, 0.167, 0.0554], ["Ga", 0.3313, 0.4998, 0.0556], ["Ga", 0.4995, 0.8336, 0.0559], ["Ga", 0.5005, 0.3317, 0.0559], ["Ga", 0.6693, 0.6679, 0.0562], ["Ga", 0.835, 0.0015, 0.0553], ["Ga", 0.6672, 0.1664, 0.0554], ["Ga", 0.8339, 0.5001, 0.0543], ["Ga", 0.001, 0.8338, 0.0552], ["Ga", 0.0003, 0.334, 0.0551], ["N", 0.0, 0.5, 0.069], ["N", 0.1667, 0.8333, 0.069], ["N", 0.0, 0.0, 0.069], ["N", 0.1667, 0.3333, 0.069], ["N", 0.3333, 0.6667, 0.069], ["N", 0.3333, 0.1667, 0.069], ["N", 0.5, 0.5, 0.069], ["N", 0.6667, 0.8333, 0.069], ["N", 0.5, 0.0, 0.069], ["N", 0.6667, 0.3333, 0.069], ["N", 0.8333, 0.6667, 0.069], ["N", 0.8333, 0.1667, 0.069], ["Ga", 0.0, 0.5, 0.1107], ["Ga", 0.1667, 0.8333, 0.1107], ["Ga", 0.0, 0.0, 0.1107], ["Ga", 0.1667, 0.3333, 0.1107], ["Ga", 0.3333, 0.6667, 0.1107], ["Ga", 0.3333, 0.1667, 0.1107], ["Ga", 0.5, 0.5, 0.1107], ["Ga", 0.6667, 0.8333, 0.1107], ["Ga", 0.5, 0.0, 0.1107], ["Ga", 0.6667, 0.3333, 0.1107], ["Ga", 0.8333, 0.6667, 0.1107], ["Ga", 0.8333, 0.1667, 0.1107], ["N", 0.1667, 0.6667, 0.1243], ["N", 0.3333, 1.0, 0.1243], ["N", 0.1667, 0.1667, 0.1243], ["N", 0.3333, 0.5, 0.1243], ["N", 0.5, 0.8333, 0.1243], ["N", 0.5, 0.3333, 0.1243], ["N", 0.6667, 0.6667, 0.1243], ["N", 0.8333, 1.0, 0.1243], ["N", 0.6667, 0.1667, 0.1243], ["N", 0.8333, 0.5, 0.1243], ["N", 0.0, 0.8333, 0.1243], ["N", 1.0, 0.3333, 0.1243], ["Ga", 0.1667, 0.6667, 0.1661], ["Ga", 0.3333, 1.0, 0.1661], ["Ga", 0.1667, 0.1667, 0.1661], ["Ga", 0.3333, 0.5, 0.1661], ["Ga", 0.5, 0.8333, 0.1661], ["Ga", 0.5, 0.3333, 0.1661], ["Ga", 0.6667, 0.6667, 0.1661], ["Ga", 0.8333, 1.0, 0.1661], ["Ga", 0.6667, 0.1667, 0.1661], ["Ga", 0.8333, 0.5, 0.1661], ["Ga", 0.0, 0.8333, 0.1661], ["Ga", 1.0, 0.3333, 0.1661], ["N", 0.0, 0.5, 0.1797], ["N", 0.1667, 0.8333, 0.1797], ["N", 0.0, 0.0, 0.1797], ["N", 0.1667, 0.3333, 0.1797], ["N", 0.3333, 0.6667, 0.1797], ["N", 0.3333, 0.1667, 0.1797], ["N", 0.5, 0.5, 0.1797], ["N", 0.6667, 0.8333, 0.1797], ["N", 0.5, 0.0, 0.1797], ["N", 0.6667, 0.3333, 0.1797], ["N", 0.8333, 0.6667, 0.1797], ["N", 0.8333, 0.1667, 0.1797], ["Ga", 0.0, 0.5, 0.2214], ["Ga", 0.1667, 0.8333, 0.2214], ["Ga", 0.0, 0.0, 0.2214], ["Ga", 0.1667, 0.3333, 0.2214], ["Ga", 0.3333, 0.6667, 0.2214], ["Ga", 0.3333, 0.1667, 0.2214], ["Ga", 0.5, 0.5, 0.2214], ["Ga", 0.6667, 0.8333, 0.2214], ["Ga", 0.5, 0.0, 0.2214], ["Ga", 0.6667, 0.3333, 0.2214], ["Ga", 0.8333, 0.6667, 0.2214], ["Ga", 0.8333, 0.1667, 0.2214], ["N", 0.1667, 0.6667, 0.235], ["N", 0.3333, 1.0, 0.235], ["N", 0.1667, 0.1667, 0.235], ["N", 0.3333, 0.5, 0.235], ["N", 0.5, 0.8333, 0.235], ["N", 0.5, 0.3333, 0.235], ["N", 0.6667, 0.6667, 0.235], ["N", 0.8333, 1.0, 0.235], ["N", 0.6667, 0.1667, 0.235], ["N", 0.8333, 0.5, 0.235], ["N", 0.0, 0.8333, 0.235], ["N", 1.0, 0.3333, 0.235], ["H", 0.3333, 1.0, 0.2568], ["H", 0.1667, 0.1667, 0.2568], ["H", 0.3333, 0.5, 0.2568], ["H", 0.5, 0.8333, 0.2568], ["H", 0.6667, 0.6667, 0.2568], ["H", 0.6667, 0.1667, 0.2568], ["H", 0.8333, 0.5, 0.2568], ["H", 0.0, 0.8333, 0.2568], ["H", 1.0, 0.3333, 0.2568], ["Ta", 0.1777, 0.1724, 0.938], ["O", 0.0483, 0.708, 0.913], ["O", 0.3415, 0.3437, 0.6814], ["O", 0.9462, 0.6773, 0.6877], ["Ta", 0.0065, 0.8463, 0.9367], ["O", 0.4734, 0.4804, 0.6359], ["O", 0.6639, 0.0984, 0.8636], ["O", 0.5226, 0.4285, 0.7891], ["Ta", 0.0018, 0.3238, 0.9341], ["Ta", 0.3311, 0.9949, 0.6558], ["Ta", 0.7711, 0.0988, 0.8302], ["O", 0.5147, 0.8132, 0.8551], ["O", 0.3259, 0.2022, 0.962], ["Ca", 0.3367, 0.1202, 0.8839], ["Ta", 0.7857, 0.8665, 0.7775], ["N", 0.6822, 0.3957, 0.7421], ["N", 0.1627, 0.3138, 0.639], ["O", 0.5143, 0.5469, 0.8596], ["Ta", 0.7171, 0.5001, 0.775], ["O", 0.3238, 0.0912, 0.7922], ["O", 0.5237, 0.0668, 0.7376], ["O", 0.6362, 0.2847, 0.9608], ["O", 0.7257, 0.388, 0.8074], ["N", 0.6453, 0.5109, 0.6826], ["Ta", 0.5874, 0.9123, 0.7315], ["O", 0.0404, 0.515, 0.96], ["O", 0.1153, 0.4999, 0.912], ["O", 0.3345, 0.306, 0.9087], ["O", 0.8179, 0.6594, 0.6361], ["N", 0.0004, 0.173, 0.912], ["O", 0.5449, 0.9966, 0.9615], ["O", 0.8957, 0.2883, 0.8278], ["Ta", 0.7028, 0.2631, 0.7172], ["O", 0.508, 0.2124, 0.6933], ["O", 0.1324, 0.6269, 0.7235], ["O", 0.847, 0.0206, 0.8024], ["O", 0.8422, 0.2339, 0.7369], ["N", 0.6589, 0.958, 0.9135], ["O", 0.687, 0.7466, 0.8115], ["Ta", 0.3516, 0.0442, 0.7171], ["O", 0.0545, 0.2578, 0.6911], ["Ta", 0.9165, 0.1318, 0.7167], ["Ta", 0.1654, 0.0932, 0.7635], ["Ta", 0.4963, 0.4788, 0.898], ["N", 0.8104, 0.3693, 0.6878], ["N", 0.3628, 0.5787, 0.8113], ["O", 0.5149, 0.1039, 0.9083], ["Ta", 0.2315, 0.4445, 0.7861], ["O", 0.9604, 0.5583, 0.8451], ["O", 0.3113, 0.6271, 0.635], ["O", 0.0564, 0.1557, 0.7439], ["Ta", 0.3824, 0.2675, 0.8083], ["O", 0.5169, 0.7466, 0.7119], ["N", 0.3327, 0.9026, 0.6921], ["Ta", 0.8295, 0.524, 0.6643], ["O", 0.8372, 0.1966, 0.9609], ["O", 0.8735, 0.8528, 0.9093], ["O", 0.8203, 0.2987, 0.9154], ["Ta", 0.3031, 0.6394, 0.7257], ["O", 0.7902, 0.9443, 0.737], ["Ca", 0.4654, 0.4294, 0.7269], ["Ta", 0.5014, 0.9544, 0.8805], ["O", 0.3877, 0.2639, 0.8465], ["O", 0.1593, 0.8125, 0.9593], ["N", 0.1367, 0.311, 0.9591], ["O", 0.2276, 0.067, 0.6849], ["N", 0.2139, 0.256, 0.7933], ["O", 0.8205, 0.1622, 0.6371], ["Ta", 0.1787, 0.6724, 0.9327], ["O", 0.3375, 0.6931, 0.9607], ["O", 0.3519, 0.1717, 0.6369], ["O", 0.8698, 0.7062, 0.9604], ["N", 0.5091, 0.0125, 0.6395], ["N", 0.6996, 0.0487, 0.6973], ["O", 0.2007, 0.9428, 0.7441], ["Ta", 0.9217, 0.4643, 0.8123], ["O", 0.7439, 0.6776, 0.7613], ["O", 0.3234, 0.2013, 0.7384], ["O", 0.6227, 0.0636, 0.8082], ["O", 0.1575, 0.0141, 0.914], ["Ca", 0.8187, 0.798, 0.6696], ["N", 0.0376, 0.0034, 0.9608], ["Ta", 0.6718, 0.0204, 0.656], ["O", 0.6551, 0.3601, 0.637], ["Ca", 0.4285, 0.9557, 0.7858], ["O", 0.6417, 0.8027, 0.965], ["N", 0.1914, 0.8469, 0.6371], ["O", 0.3599, 0.7974, 0.9119], ["Ca", 0.1535, 0.6675, 0.6698], ["O", 0.6783, 0.8623, 0.6407], ["Ta", 0.5164, 0.3548, 0.6635], ["Ta", 0.6558, 0.1617, 0.9373], ["O", 0.2768, 0.5556, 0.6879], ["O", 0.8348, 0.0029, 0.8597], ["Ta", 0.5239, 0.6766, 0.8333], ["O", 0.3663, 0.9609, 0.8605], ["N", 0.5074, 0.627, 0.9194], ["O", 0.9721, 0.5217, 0.6388], ["O", 0.387, 0.8106, 0.7475], ["Ca", 0.0038, 0.7205, 0.7377], ["Ta", 0.1212, 0.15, 0.6681], ["Ta", 0.5201, 0.7867, 0.9364], ["O", 0.953, 0.0088, 0.69], ["Ca", 0.8724, 0.5033, 0.8909], ["O", 0.6102, 0.8693, 0.7707], ["Ta", 0.8417, 0.9989, 0.8989], ["Ta", 0.3115, 0.4758, 0.6548], ["N", 0.3049, 0.4994, 0.7489], ["O", 0.0763, 0.4657, 0.7909], ["O", 0.0276, 0.023, 0.6382], ["O", 0.9878, 0.925, 0.772], ["O", 0.6531, 0.4673, 0.9013], ["O", 0.9209, 0.588, 0.7807]]}, "structure_after_r2scan": {"lattice_angstrom": [[9.567, 5.524, 0.0], [-9.567, 5.524, 0.0], [0.0, 0.0, 46.922]], "sites_fractional": [["Ga", 0.9965, 0.5032, 0.5996], ["Ga", 0.1655, 0.8337, 0.5977], ["Ga", 0.0004, 0.9995, 0.5974], ["Ga", 0.1621, 0.3273, 0.599], ["Ga", 0.3285, 0.663, 0.5971], ["Ga", 0.3345, 0.1687, 0.5969], ["Ga", 0.4964, 0.4994, 0.5965], ["Ga", 0.6649, 0.8349, 0.5993], ["Ga", 0.4985, 0.0019, 0.5983], ["Ga", 0.6649, 0.3363, 0.5976], ["Ga", 0.8315, 0.6661, 0.5978], ["Ga", 0.8329, 0.1691, 0.5976], ["N", 0.1635, 0.6653, 0.5842], ["N", 0.3343, 0.0021, 0.5835], ["N", 0.1663, 0.1656, 0.5839], ["N", 0.3283, 0.4955, 0.5837], ["N", 0.4979, 0.8328, 0.5853], ["N", 0.4995, 0.3353, 0.5835], ["N", 0.6635, 0.6691, 0.585], ["N", 0.832, 0.0002, 0.5849], ["N", 0.6661, 0.1694, 0.5845], ["N", 0.8314, 0.5001, 0.5838], ["N", 0.998, 0.8327, 0.5841], ["N", 0.9994, 0.3362, 0.5856], ["Ga", 0.1658, 0.6662, 0.5429], ["Ga", 0.3337, 0.0003, 0.5425], ["Ga", 0.1669, 0.1669, 0.5426], ["Ga", 0.3322, 0.4989, 0.5426], ["Ga", 0.4999, 0.8334, 0.5432], ["Ga", 0.5001, 0.3334, 0.5423], ["Ga", 0.6665, 0.6675, 0.543], ["Ga", 0.8331, 0.9998, 0.543], ["Ga", 0.6664, 0.1672, 0.5429], ["Ga", 0.8335, 0.5, 0.5427], ["Ga", 0.0, 0.8333, 0.5427], ["Ga", 0.0004, 0.3345, 0.5433], ["N", 0.0, 0.5, 0.529], ["N", 0.1667, 0.8333, 0.529], ["N", 0.0, 0.0, 0.529], ["N", 0.1667, 0.3333, 0.529], ["N", 0.3333, 0.6667, 0.529], ["N", 0.3333, 0.1667, 0.529], ["N", 0.5, 0.5, 0.529], ["N", 0.6667, 0.8333, 0.529], ["N", 0.5, 0.0, 0.529], ["N", 0.6667, 0.3333, 0.529], ["N", 0.8333, 0.6667, 0.529], ["N", 0.8333, 0.1667, 0.529], ["Ga", 0.0, 0.5, 0.4873], ["Ga", 0.1667, 0.8333, 0.4873], ["Ga", 0.0, 0.0, 0.4873], ["Ga", 0.1667, 0.3333, 0.4873], ["Ga", 0.3333, 0.6667, 0.4873], ["Ga", 0.3333, 0.1667, 0.4873], ["Ga", 0.5, 0.5, 0.4873], ["Ga", 0.6667, 0.8333, 0.4873], ["Ga", 0.5, 0.0, 0.4873], ["Ga", 0.6667, 0.3333, 0.4873], ["Ga", 0.8333, 0.6667, 0.4873], ["Ga", 0.8333, 0.1667, 0.4873], ["N", 0.1667, 0.6667, 0.4736], ["N", 0.3333, 1.0, 0.4736], ["N", 0.1667, 0.1667, 0.4736], ["N", 0.3333, 0.5, 0.4736], ["N", 0.5, 0.8333, 0.4736], ["N", 0.5, 0.3333, 0.4736], ["N", 0.6667, 0.6667, 0.4736], ["N", 0.8333, 1.0, 0.4736], ["N", 0.6667, 0.1667, 0.4736], ["N", 0.8333, 0.5, 0.4736], ["N", 0.0, 0.8333, 0.4736], ["N", 1.0, 0.3333, 0.4736], ["Ga", 0.1667, 0.6667, 0.4319], ["Ga", 0.3333, 1.0, 0.4319], ["Ga", 0.1667, 0.1667, 0.4319], ["Ga", 0.3333, 0.5, 0.4319], ["Ga", 0.5, 0.8333, 0.4319], ["Ga", 0.5, 0.3333, 0.4319], ["Ga", 0.6667, 0.6667, 0.4319], ["Ga", 0.8333, 1.0, 0.4319], ["Ga", 0.6667, 0.1667, 0.4319], ["Ga", 0.8333, 0.5, 0.4319], ["Ga", 0.0, 0.8333, 0.4319], ["Ga", 1.0, 0.3333, 0.4319], ["N", 0.0, 0.5, 0.4183], ["N", 0.1667, 0.8333, 0.4183], ["N", 0.0, 0.0, 0.4183], ["N", 0.1667, 0.3333, 0.4183], ["N", 0.3333, 0.6667, 0.4183], ["N", 0.3333, 0.1667, 0.4183], ["N", 0.5, 0.5, 0.4183], ["N", 0.6667, 0.8333, 0.4183], ["N", 0.5, 0.0, 0.4183], ["N", 0.6667, 0.3333, 0.4183], ["N", 0.8333, 0.6667, 0.4183], ["N", 0.8333, 0.1667, 0.4183], ["Ga", 0.0, 0.5, 0.3766], ["Ga", 0.1667, 0.8333, 0.3766], ["Ga", 0.0, 0.0, 0.3766], ["Ga", 0.1667, 0.3333, 0.3766], ["Ga", 0.3333, 0.6667, 0.3766], ["Ga", 0.3333, 0.1667, 0.3766], ["Ga", 0.5, 0.5, 0.3766], ["Ga", 0.6667, 0.8333, 0.3766], ["Ga", 0.5, 0.0, 0.3766], ["Ga", 0.6667, 0.3333, 0.3766], ["Ga", 0.8333, 0.6667, 0.3766], ["Ga", 0.8333, 0.1667, 0.3766], ["N", 0.1667, 0.6667, 0.3629], ["N", 0.3333, 1.0, 0.3629], ["N", 0.1667, 0.1667, 0.3629], ["N", 0.3333, 0.5, 0.3629], ["N", 0.5, 0.8333, 0.3629], ["N", 0.5, 0.3333, 0.3629], ["N", 0.6667, 0.6667, 0.3629], ["N", 0.8333, 1.0, 0.3629], ["N", 0.6667, 0.1667, 0.3629], ["N", 0.8333, 0.5, 0.3629], ["N", 0.0, 0.8333, 0.3629], ["N", 1.0, 0.3333, 0.3629], ["H", 0.3333, 1.0, 0.3412], ["H", 0.1667, 0.1667, 0.3412], ["H", 0.3333, 0.5, 0.3412], ["H", 0.5, 0.8333, 0.3412], ["H", 0.6667, 0.6667, 0.3412], ["H", 0.6667, 0.1667, 0.3412], ["H", 0.8333, 0.5, 0.3412], ["H", 0.0, 0.8333, 0.3412], ["H", 1.0, 0.3333, 0.3412], ["Ga", 0.0049, 0.5012, 0.999], ["Ga", 0.1676, 0.8319, 0.9989], ["Ga", 0.0046, 0.9997, 0.9997], ["Ga", 0.1638, 0.3291, 0.9983], ["Ga", 0.3345, 0.6694, 0.0002], ["Ga", 0.3323, 0.1678, 0.0], ["Ga", 0.5026, 0.5009, 0.0063], ["Ga", 0.6678, 0.8333, 0.0023], ["Ga", 0.5049, 0.9982, 0.9997], ["Ga", 0.6663, 0.3278, 0.999], ["Ga", 0.8391, 0.6693, 0.9988], ["Ga", 0.8355, 0.1681, 1.0], ["N", 0.1685, 0.6674, 0.0139], ["N", 0.3363, 0.0007, 0.0119], ["N", 0.168, 0.1682, 0.0147], ["N", 0.3332, 0.4994, 0.0125], ["N", 0.4997, 0.8317, 0.015], ["N", 0.503, 0.3334, 0.0135], ["N", 0.6718, 0.6655, 0.0144], ["N", 0.8365, 0.001, 0.0132], ["N", 0.6683, 0.1655, 0.0143], ["N", 0.8337, 0.4978, 0.0115], ["N", 0.0034, 0.8324, 0.0143], ["N", 0.0016, 0.3346, 0.0138], ["Ga", 0.1663, 0.667, 0.0551], ["Ga", 0.3334, 0.9994, 0.0544], ["Ga", 0.1664, 0.1669, 0.0553], ["Ga", 0.331, 0.4995, 0.0554], ["Ga", 0.4994, 0.8335, 0.0558], ["Ga", 0.5005, 0.3316, 0.0558], ["Ga", 0.6693, 0.6678, 0.0561], ["Ga", 0.8349, 0.0013, 0.055], ["Ga", 0.667, 0.1663, 0.0553], ["Ga", 0.8337, 0.4998, 0.0542], ["Ga", 0.0009, 0.8336, 0.0552], ["Ga", 0.0001, 0.3336, 0.0549], ["N", 0.0, 0.5, 0.069], ["N", 0.1667, 0.8333, 0.069], ["N", 0.0, 0.0, 0.069], ["N", 0.1667, 0.3333, 0.069], ["N", 0.3333, 0.6667, 0.069], ["N", 0.3333, 0.1667, 0.069], ["N", 0.5, 0.5, 0.069], ["N", 0.6667, 0.8333, 0.069], ["N", 0.5, 0.0, 0.069], ["N", 0.6667, 0.3333, 0.069], ["N", 0.8333, 0.6667, 0.069], ["N", 0.8333, 0.1667, 0.069], ["Ga", 0.0, 0.5, 0.1107], ["Ga", 0.1667, 0.8333, 0.1107], ["Ga", 0.0, 0.0, 0.1107], ["Ga", 0.1667, 0.3333, 0.1107], ["Ga", 0.3333, 0.6667, 0.1107], ["Ga", 0.3333, 0.1667, 0.1107], ["Ga", 0.5, 0.5, 0.1107], ["Ga", 0.6667, 0.8333, 0.1107], ["Ga", 0.5, 0.0, 0.1107], ["Ga", 0.6667, 0.3333, 0.1107], ["Ga", 0.8333, 0.6667, 0.1107], ["Ga", 0.8333, 0.1667, 0.1107], ["N", 0.1667, 0.6667, 0.1243], ["N", 0.3333, 1.0, 0.1243], ["N", 0.1667, 0.1667, 0.1243], ["N", 0.3333, 0.5, 0.1243], ["N", 0.5, 0.8333, 0.1243], ["N", 0.5, 0.3333, 0.1243], ["N", 0.6667, 0.6667, 0.1243], ["N", 0.8333, 1.0, 0.1243], ["N", 0.6667, 0.1667, 0.1243], ["N", 0.8333, 0.5, 0.1243], ["N", 0.0, 0.8333, 0.1243], ["N", 1.0, 0.3333, 0.1243], ["Ga", 0.1667, 0.6667, 0.1661], ["Ga", 0.3333, 1.0, 0.1661], ["Ga", 0.1667, 0.1667, 0.1661], ["Ga", 0.3333, 0.5, 0.1661], ["Ga", 0.5, 0.8333, 0.1661], ["Ga", 0.5, 0.3333, 0.1661], ["Ga", 0.6667, 0.6667, 0.1661], ["Ga", 0.8333, 1.0, 0.1661], ["Ga", 0.6667, 0.1667, 0.1661], ["Ga", 0.8333, 0.5, 0.1661], ["Ga", 0.0, 0.8333, 0.1661], ["Ga", 1.0, 0.3333, 0.1661], ["N", 0.0, 0.5, 0.1797], ["N", 0.1667, 0.8333, 0.1797], ["N", 0.0, 0.0, 0.1797], ["N", 0.1667, 0.3333, 0.1797], ["N", 0.3333, 0.6667, 0.1797], ["N", 0.3333, 0.1667, 0.1797], ["N", 0.5, 0.5, 0.1797], ["N", 0.6667, 0.8333, 0.1797], ["N", 0.5, 0.0, 0.1797], ["N", 0.6667, 0.3333, 0.1797], ["N", 0.8333, 0.6667, 0.1797], ["N", 0.8333, 0.1667, 0.1797], ["Ga", 0.0, 0.5, 0.2214], ["Ga", 0.1667, 0.8333, 0.2214], ["Ga", 0.0, 0.0, 0.2214], ["Ga", 0.1667, 0.3333, 0.2214], ["Ga", 0.3333, 0.6667, 0.2214], ["Ga", 0.3333, 0.1667, 0.2214], ["Ga", 0.5, 0.5, 0.2214], ["Ga", 0.6667, 0.8333, 0.2214], ["Ga", 0.5, 0.0, 0.2214], ["Ga", 0.6667, 0.3333, 0.2214], ["Ga", 0.8333, 0.6667, 0.2214], ["Ga", 0.8333, 0.1667, 0.2214], ["N", 0.1667, 0.6667, 0.235], ["N", 0.3333, 1.0, 0.235], ["N", 0.1667, 0.1667, 0.235], ["N", 0.3333, 0.5, 0.235], ["N", 0.5, 0.8333, 0.235], ["N", 0.5, 0.3333, 0.235], ["N", 0.6667, 0.6667, 0.235], ["N", 0.8333, 1.0, 0.235], ["N", 0.6667, 0.1667, 0.235], ["N", 0.8333, 0.5, 0.235], ["N", 0.0, 0.8333, 0.235], ["N", 1.0, 0.3333, 0.235], ["H", 0.3333, 1.0, 0.2568], ["H", 0.1667, 0.1667, 0.2568], ["H", 0.3333, 0.5, 0.2568], ["H", 0.5, 0.8333, 0.2568], ["H", 0.6667, 0.6667, 0.2568], ["H", 0.6667, 0.1667, 0.2568], ["H", 0.8333, 0.5, 0.2568], ["H", 0.0, 0.8333, 0.2568], ["H", 1.0, 0.3333, 0.2568], ["Ta", 0.1765, 0.1675, 0.9382], ["O", 0.0463, 0.7036, 0.913], ["O", 0.3587, 0.3654, 0.6836], ["O", 0.9487, 0.6706, 0.6877], ["Ta", 0.0022, 0.8393, 0.9365], ["O", 0.4697, 0.4807, 0.6363], ["O", 0.6546, 0.0854, 0.8631], ["O", 0.5101, 0.4098, 0.7866], ["Ta", 0.9964, 0.3147, 0.9335], ["Ta", 0.3303, 0.9994, 0.6556], ["Ta", 0.762, 0.0866, 0.8298], ["O", 0.5082, 0.8016, 0.855], ["O", 0.3247, 0.1988, 0.9622], ["Ca", 0.3286, 0.1083, 0.8832], ["Ta", 0.7724, 0.8511, 0.7772], ["N", 0.6765, 0.3854, 0.7415], ["N", 0.1604, 0.3052, 0.6398], ["O", 0.5164, 0.5339, 0.8599], ["Ta", 0.7084, 0.4864, 0.7748], ["O", 0.3132, 0.0748, 0.7916], ["O", 0.5129, 0.0587, 0.738], ["O", 0.6332, 0.2789, 0.9606], ["O", 0.7167, 0.3743, 0.8069], ["N", 0.6529, 0.5172, 0.6822], ["Ta", 0.5748, 0.903, 0.7319], ["O", 0.0372, 0.5108, 0.9601], ["O", 0.1085, 0.4927, 0.9119], ["O", 0.3309, 0.296, 0.9084], ["O", 0.8195, 0.6586, 0.6362], ["N", 0.9964, 0.1656, 0.912], ["O", 0.5417, 0.9917, 0.9615], ["O", 0.8867, 0.2756, 0.8272], ["Ta", 0.6976, 0.2541, 0.7161], ["O", 0.5005, 0.2107, 0.6937], ["O", 0.1216, 0.617, 0.7261], ["O", 0.8345, 0.004, 0.8025], ["O", 0.8398, 0.2332, 0.7364], ["N", 0.6542, 0.9494, 0.9133], ["O", 0.6791, 0.7308, 0.8114], ["Ta", 0.3466, 0.0421, 0.7182], ["O", 0.0487, 0.2477, 0.6921], ["Ta", 0.9053, 0.1237, 0.717], ["Ta", 0.1519, 0.0803, 0.7635], ["Ta", 0.4953, 0.4688, 0.8985], ["N", 0.8016, 0.3595, 0.6863], ["N", 0.3589, 0.5614, 0.8121], ["O", 0.509, 0.0935, 0.908], ["Ta", 0.223, 0.4313, 0.7872], ["O", 0.9491, 0.5475, 0.8457], ["O", 0.3098, 0.6212, 0.6355], ["O", 0.0424, 0.142, 0.7443], ["Ta", 0.3734, 0.2515, 0.8074], ["O", 0.5031, 0.7405, 0.711], ["N", 0.3242, 0.9046, 0.6917], ["Ta", 0.8331, 0.5213, 0.6638], ["O", 0.8333, 0.1901, 0.9607], ["O", 0.8686, 0.843, 0.9091], ["O", 0.816, 0.2921, 0.9152], ["Ta", 0.2903, 0.6271, 0.7268], ["O", 0.7775, 0.936, 0.737], ["Ca", 0.4629, 0.4209, 0.7292], ["Ta", 0.4931, 0.9406, 0.8803], ["O", 0.3829, 0.2494, 0.8456], ["O", 0.1566, 0.8072, 0.9593], ["N", 0.1341, 0.3056, 0.9587], ["O", 0.2156, 0.0688, 0.6838], ["N", 0.2027, 0.2405, 0.7934], ["O", 0.8164, 0.1562, 0.6372], ["Ta", 0.174, 0.6646, 0.9331], ["O", 0.3342, 0.687, 0.9607], ["O", 0.3582, 0.1763, 0.6367], ["O", 0.8664, 0.7003, 0.9604], ["N", 0.5083, 0.0133, 0.6395], ["N", 0.6876, 0.0462, 0.6982], ["O", 0.1889, 0.9343, 0.7433], ["Ta", 0.9131, 0.4546, 0.8128], ["O", 0.7311, 0.6632, 0.7605], ["O", 0.3096, 0.1916, 0.7381], ["O", 0.6154, 0.0536, 0.8076], ["O", 0.1521, 0.0079, 0.9139], ["Ca", 0.7892, 0.7746, 0.6705], ["N", 0.0361, 0.9973, 0.9608], ["Ta", 0.6672, 0.0176, 0.6564], ["O", 0.656, 0.3642, 0.6368], ["Ca", 0.4144, 0.9333, 0.7882], ["O", 0.636, 0.793, 0.9651], ["N", 0.1943, 0.8509, 0.6367], ["O", 0.3563, 0.7874, 0.9117], ["Ca", 0.1561, 0.6731, 0.6696], ["O", 0.6686, 0.858, 0.6405], ["Ta", 0.5189, 0.3607, 0.6642], ["Ta", 0.6505, 0.1545, 0.937], ["O", 0.2597, 0.5491, 0.6885], ["O", 0.8302, 0.994, 0.8599], ["Ta", 0.5192, 0.6625, 0.8341], ["O", 0.3564, 0.9456, 0.8605], ["N", 0.503, 0.6192, 0.9188], ["O", 0.9749, 0.521, 0.6384], ["O", 0.3766, 0.8017, 0.7479], ["Ca", 0.9918, 0.7109, 0.7382], ["Ta", 0.097, 0.1312, 0.6673], ["Ta", 0.5163, 0.7778, 0.9362], ["O", 0.924, 0.9959, 0.6879], ["Ca", 0.8695, 0.4982, 0.8916], ["O", 0.5974, 0.8537, 0.7708], ["Ta", 0.8375, 0.9895, 0.8988], ["Ta", 0.3048, 0.4695, 0.6565], ["N", 0.2963, 0.4884, 0.7499], ["O", 0.0735, 0.4613, 0.7924], ["O", 0.0145, 0.0111, 0.6365], ["O", 0.974, 0.909, 0.7711], ["O", 0.6518, 0.4589, 0.9032], ["O", 0.9124, 0.5786, 0.7814]]}, "definitions": "The barrier for holes is the channel's valence edge less the insulator's, and that for electrons is the insulator's conduction edge less the channel's. By our own rule, the glass's valence edge passes over one filled level for every 20 anions, which in oxides usually puts it 0.2 to 0.7 eV under the highest, and with nitrogen can put it further. Its conduction edge passes over up to as many empty levels that are spread over fewer than ten atoms.", "run_times": ["r²SCAN and HSE06 on the channel's crystal (4 atoms): 11 s on 16 vCPUs (Intel Xeon).", "melt, quench and vibrations of the glass with PET-MAD, 6 runs (105 atoms): 1,223 to 2,577 s each on 4 vCPUs (AMD EPYC, Intel Xeon).", "r²SCAN relaxation of the glass in the DFT code, 6 runs (105 atoms): 438 to 1,226 s each on 16 vCPUs (Intel Xeon).", "levels of the glass in the DFT code, once with HSE06 and twice with dielectric-dependent PBE0, 6 runs (105 atoms): 366 to 1,167 s each on 16 vCPUs (Intel Xeon).", "melt and quench of the insulator on the channel with PET-MAD, 10 runs (281 atoms): 784 to 1,726 s each on 16 vCPUs (AMD EPYC, Intel Xeon).", "r²SCAN relaxation of the stack in the DFT code, 10 runs (371 atoms): 532 to 1,180 s each on 16 vCPUs (Intel Xeon)."]}